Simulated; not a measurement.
{"formula": "AuSn4", "space_group": "Ccce", "property": "lattice thermal conductivity", "of": {"temperature_K": 300}, "method": {"name": "the phonons' Boltzmann equation with three-phonon, four-phonon and isotope scattering but none by electrons, and wave-like tunnelling between branches, on forces from r²SCAN", "program": "The DFT code, phono3py 4.13 and FourPhonon 1.3, with our own scripts for the force constants", "known_error": "In our tests near 300 K, some in PBEsol, crystals that were too anharmonic for this method or had imaginary modes came out at 0.3 to 4 times the measured value."}, "notes": ["In r²SCAN the crystal has no gap, or one of under 0.1 eV. Heat that electrons carry, which is most of a good metal's, is left out, and so is their scattering of phonons. In our test, InAs, InSb and black phosphorus, whose calculated gaps are under 0.1 eV, came within 13% of their measured conductivities. Cu, TiC and θ-TaN came within 15% of the lattice's part in published calculations that have that scattering, but W was 4 times as high. Al was about 2 to 3.5 times as high as published even without it. TiN, HfN, TaC and NbC, which were checked for their high values, were 4 to 9 times as high as published lattice parts.", "The supercells' electrons are smeared by 0.2 eV, which weakens any anomaly that comes from the Fermi surface.", "Wavevectors q are in the reciprocal axes of the conventional cell.", "The values leave out spin–orbit coupling.", "The remaining notes are on the crystal's structure and ground state.", "r²SCAN puts grey tin, the reference for Sn, about 0.1 eV per atom too far below white tin, the metal (against the real difference in Mehl et al., arXiv:2010.07168). So a metal's formation energy can be about 0.1 eV too high for each Sn atom, as our fit to measured intermetallics also finds, with a wide scatter. That changes its energy above the hull only where elemental Sn is a competing phase."], "caution": "Some of these results are doubtful; see the notes after them.", "structure": {"origin_choice": 2, "cell": {"a": 6.577, "b": 11.853, "c": 6.538}, "sites": [["Au", "4a", 0, 0.25, 0.25], ["Sn", "16i", 0.1647, 0.1194, 0.5852]], "relaxed_in": "r²SCAN", "starting_structure": "a measured one from the Crystallography Open Database"}, "values": {"conductivity_W_per_m_K": null}, "ground_state": {"method": "r²SCAN", "program": "dft", "energy_above_hull_meV_per_atom": 85, "magnetic_order": "none"}, "notes_on_the_results": {"notes": ["The conductivity isn't settled, since in displacements as large as thermal motion's at 300 K the cubic forces are 31.0% of the harmonic ones, and we trust force constants of the lattice at rest only up to 30%. Its phonons' widths are on average 5.5% of their frequencies. The fitted force constants give no imaginary phonon.", "The solution itself came to 0.86 W/(m K), as a mean over directions. That and the figures below may be far off, and count as no values. In our tests, crystals that were too anharmonic mostly came out at 0.4 to 0.9 times their measured conductivities, but CuI at 4 times. The force constants were fitted to the forces in 128 randomly displaced supercells, without the long-range forces of Born charges, which need a gap.", "By direction, the solution came to 0.99 W/(m K) along a, 0.67 along b and 0.92 along c.", "The heat capacity is 1.60 MJ/(m³ K). In displacements as large as classical thermal motion's, the cubic forces are 31% of the harmonic ones. The strongest bonds set that figure, which says little of a loosely held atom. Over all the modes, most of which carry little heat, the phonons' widths are on average 5.5% of their frequencies. Four-phonon collisions make 18% of the scattering of those that carry the heat.", "Half of the heat is carried by phonons below 21 cm⁻¹, and nine tenths below 67, in a spectrum that reaches 135. Half is carried by free paths of over 21 nm, in modes that hold 0.68% of the heat capacity. Half is carried by phonons that are faster than 1.3 km/s, and half by those that live longer than 14 ps. These medians follow whichever modes still carry the heat, so more scattering can raise them.", "By frequency, 44% of the heat is carried below 20 cm⁻¹, and from there, in steps of 10 cm⁻¹, the shares are 27, 10, 5, 2, 2, 2, 2 and 2%, with 3% above 100. By branch, counted from the lowest at each wavevector, the first 6 carry 27, 31, 20, 2, 2 and 2%, and the other 24 together 16%.", "These are the 8 modes with the largest shares of the heat on this mesh of 810 wavevectors, each with its number of equivalent wavevectors, its frequency, speed and lifetime, and their joint share: branch 3 at q = (1/9, 0, 0), ×2, 18 cm⁻¹, 3.0 km/s, 49 ps, 4.6%; branch 3 at q = (0, 0, 1/9), ×2, 18 cm⁻¹, 3.1 km/s, 43 ps, 4.2%; branch 2 at q = (1/9, 0, 1/9), ×4, 14 cm⁻¹, 1.6 km/s, 77 ps, 3.5%; branch 3 at q = (0, 1/5, 0), ×2, 17 cm⁻¹, 3.0 km/s, 34 ps, 3.1%; branch 2 at q = (1/9, 1/5, 1/9), ×8, 15 cm⁻¹, 1.4 km/s, 40 ps, 2.7%; branch 3 at q = (1/9, 1/5, 0), ×4, 23 cm⁻¹, 2.6 km/s, 20 ps, 2.3%; branch 2 at q = (0, 1/5, 1/9), ×4, 12 cm⁻¹, 1.5 km/s, 57 ps, 2.2%; branch 3 at q = (1/9, 0, 1/9), ×4, 25 cm⁻¹, 2.9 km/s, 14 ps, 2.1%. The modes nearest Γ also stand for the longer waves that the mesh misses, so their shares, and those of the lowest frequencies, depend on the mesh. The four-phonon rates are sampled at random, so the lifetime and share of a mode that is scattered mostly that way can be far off.", "It would be 20% higher without four-phonon scattering, the same with one isotope of each element, and the same by relaxation times, which treat every collision as resisting the flow. Tunnelling between modes gives 15% of it, or 0.13 W/(m K), which is left out of the shares of the heat above. Tunnelling isn't calculated again for any figure in grains, with one isotope or without four-phonon scattering. Our own correction for the longest sound waves, which phono3py's mesh samples poorly, gives 13% of the conductivity. In grains of 100 nm, whose walls scatter every phonon, it is 0.67 W/(m K), or 78% as much.", "At 300 K its phonons are strongly damped. Heat then also shifts their frequencies, which is left out, and can change the value by a third or more.", "A separate calculation of its harmonic spectrum, by frozen waves, found no imaginary mode at its own wavevectors.", "The remaining notes are on the crystal's structure and ground state.", "The crystal's relaxation began in space group Aea2 with 10 atoms in the primitive cell, and ended within 0.03 Å of the higher symmetry of space group Ccce."]}, "run_times": {"this_property": ["Drawing of randomly displaced supercells: 1 s on 4 vCPUs (AMD EPYC).", "r²SCAN single point, 132 runs: from 17 s (30 atoms, 24 k-points) to 2.3 min (40 atoms, 48 k-points) on 16 vCPUs, summing to 2.4 h.", "phono3py and FourPhonon, phonon Boltzmann transport with three-phonon scattering and randomly sampled four-phonon processes, after a fit of force constants to given forces (10 atoms, 810 three-phonon q-points): 2.3 min on 16 vCPUs (Intel Xeon).", "Together these used 39 vCPU-hours."]}}